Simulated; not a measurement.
{"formula": "Mn2FeAl3", "space_group": "P4/mmm", "property": "vacancy", "of": {"defect": "Mn vacancy", "ends_as": "Fe on Mn's site beside a vacancy of Fe", "charge": 0}, "method": {"name": "r²SCAN supercell, relaxed in a fixed cell", "program": "dft", "known_error": "In 25 pure metals the vacancy's energy was 0.3 eV from the measured one on average and up to 1.1 eV off; no alloy or metallic compound was checked, and of magnetic compounds only two oxides, whose O vacancies were 0.3 and 0.9 eV too high."}, "notes": ["It is in a ferrimagnetic supercell of 72 atoms that repeats every 9.8 Å.", "In the compound the chemical potential of Mn is at most its element's, and wherever it is lower, the vacancy costs less by as much.", "The remaining notes are on the crystal's structure and ground state.", "r²SCAN puts the magnetic metals Cr, Fe and Co too low in energy beside many of their compounds, so one that has been made can seem unstable, most of all where that element is among its competing phases.", "r²SCAN can give a metal moments that are too large, or that the real one lacks, and can choose the wrong order."], "structure": {"cell": {"a": 2.717, "c": 10.779}, "sites": [["Mn", "2g", 0, 0, 0.3319], ["Fe", "1a", 0, 0, 0], ["Al", "1d", 0.5, 0.5, 0.5], ["Al", "2h", 0.5, 0.5, 0.1657]], "relaxed_in": "r²SCAN", "starting_structure": "a calculated one from the Alexandria database"}, "values": {"formation_energy_with_its_atom_put_in_its_element_eV": 1.03, "the_same_with_no_atom_moved_eV": 1.59, "element_as": "antiferromagnetic δ-Mn (space group Im-3m, lower in r²SCAN than its usual form)", "change_of_net_moment_muB": 3.9}, "ground_state": {"method": "r²SCAN", "program": "dft", "energy_above_hull_meV_per_atom": 17, "magnetic_order": "ferrimagnetic"}, "notes_on_the_results": {"notes": ["Relaxing moves the nearest atoms: 8 Al by between 0.02 Å inwards and 0.08 Å outwards; 4 Mn by 0.06 Å inwards. One Fe atom moves into the empty site and leaves its own, so the defect is an antisite beside a vacancy of Fe. The distances that shorten by 0.4 Å or more, to under 3.6 Å, are 4 Fe–Mn from 4.49 to 2.66 Å and 4 Al–Fe from 5.72 to 2.69 Å.", "A learned potential (PET-OMat) gave DFT its first guess, and found no other low minimum by pushing the atoms around this vacancy. The potential also relaxed nearby atoms of other elements into the empty site. Only its lowest result was a further starting structure for DFT, with one Fe moved in from 3.6 Å away. That led to the lowest form. A form with the site still empty could persist behind a barrier, which wasn't calculated. Such a search can miss a still lower form. Also relaxed: the same site from its first guess, 0.51 eV higher (its largest move is Al's 0.07 Å)."]}, "run_times": {"this_property": ["The learned potential PET-OMat, relaxations of a supercell with a vacancy (71 atoms, 1 defect position): 24 s on 16 vCPUs (AMD EPYC).", "r²SCAN relaxation in a fixed cell (71 atoms, 18 k-points, spin-polarised, 4 steps): 2.1 min on 16 vCPUs (AMD EPYC).", "r²SCAN single point, 2 runs (6 atoms, spin-polarised): 7 s (216 k-points) and 3.2 min (2,160 k-points) on 4 vCPUs (Intel Xeon).", "r²SCAN single point, 2 runs (71 atoms, spin-polarised): 58 s (18 k-points) and 10 min (180 k-points) on 16 vCPUs (AMD EPYC).", "r²SCAN relaxation in a fixed cell, 3 runs (18 k-points, spin-polarised): from 2.9 min (71 atoms, 4 steps) to 6.1 min (71 atoms, 5 steps) on 16 vCPUs (Intel Xeon), summing to 15 min.", "r²SCAN single point (71 atoms, 18 k-points, spin-polarised): 6.6 min on 4 vCPUs (Intel Xeon).", "r²SCAN single point (71 atoms, 180 k-points, spin-polarised): 18 min on 32 vCPUs (Intel Xeon).", "r²SCAN single point (71 atoms, 18 k-points, spin-polarised): 3.6 min on 16 vCPUs (Intel Xeon).", "Together these used 19 vCPU-hours.", "Its runs, timed or not, include those on the perfect crystal, but not any shared ones behind its element's energy.", "Besides those, the learned potential PET-OMat, relaxations with an atom of another element moved into the empty site: 19 min on 16 vCPUs (AMD EPYC), for 64 vacancies at once."]}}